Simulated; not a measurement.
{"formula": "In8GaBi6", "space_group": "R-3", "property": "plasma frequency and Fermi velocity", "method": {"name": "r²SCAN+rVV10", "program": "The DFT code and BoltzTraP2 26.3.1", "known_error": "In our tests on 28 metals, its plasma frequencies missed the measured ones by 13% in the median and were mostly too high, most of all in the magnets Fe and FeSn, at 1.7 and 2.6 times the measured."}, "notes": ["BoltzTraP2 interpolated the bands from 5474 irreducible k-points. The sums over the Fermi surface are at 300 K, without spin–orbit coupling. The plasma frequency is Drude's, unscreened. All electrons are taken to have one mean free path λ, which isn't calculated. Correlations that make electrons heavier are left out."], "values": {"plasma_frequency_eV": 4.2, "rms_fermi_velocity_1e5_m_per_s": 8.05, "resistivity_times_mean_free_path_1e-16_ohm_m2": 23.9, "lowest_plasma_frequency_eV": 3.95, "highest_plasma_frequency_eV": 4.32, "resistivity_times_mean_free_path_along_best_axis_1e-16_ohm_m2": 21.9, "resistivity_times_mean_free_path_along_worst_axis_1e-16_ohm_m2": 29.5}, "structure": {"cell": {"a": 8.544, "c": 22.305}, "sites": [["In", "6c", 0, 0, 0.332], ["In", "18f", 0.0044, 0.3457, 0.877], ["Ga", "3a", 0, 0, 0], ["Bi", "18f", 0.0033, 0.3225, 0.0692]], "relaxed_in": "r²SCAN+rVV10", "starting_structure": "a calculated one from the Alexandria database"}, "ground_state": {"method": "r²SCAN+rVV10", "program": "dft", "energy_above_hull_meV_per_atom": 82, "magnetic_order": "none"}, "notes_on_the_results": {"notes": ["The plasma frequency is 4.32 eV in the ab plane and 3.95 along c, with a root mean square of 4.20. On their own k-mesh, these sums have 0.33 states per eV and atom at the Fermi level.", "The resistivity times λ is 21.9 × 10⁻¹⁶ Ω m² in the ab plane and 29.5 along c, with a harmonic mean of 23.9.", "The remaining notes are on the crystal's structure and ground state.", "Spin–orbit coupling takes the ground state's density of states at the Fermi level from 0.33 to 0.41 per eV per atom."]}, "run_times": {"this_property": ["r²SCAN+rVV10 single point with band energies, 13 runs (15 atoms, 100 k-points): from 29 s (bands at 35 k-points) to 5.9 min (bands at 1,824 k-points) on 16 vCPUs, summing to 26 min.", "BoltzTraP2, band interpolation and Boltzmann transport, 5 runs (15 atoms, 7 bands): from 2 s (35 irreducible k-points) to 22 s (1,784 irreducible k-points) on 4 vCPUs (AMD EPYC), summing to 41 s.", "BoltzTraP2, band interpolation and Boltzmann transport (15 atoms, 7 bands, 5,474 irreducible k-points): 79 s on 32 vCPUs (Intel Xeon).", "Together these used 7.8 vCPU-hours."]}}